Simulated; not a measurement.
{"formula": "RbCu2TaTe4", "space_group": "Ama2", "property": "orbital make-up of the electronic states", "method": {"name": "r²SCAN+rVV10, with Löwdin's projections of the states", "program": "our DFT code", "known_error": "In our tests on 61 crystals, our DFT code and VASP agreed within 0.05 eV on a centre and 1 point on a share nine times in ten, but another choice of orbitals often changes a share by 10 to 60% of itself, and typically moves a centre by 0.1 eV, or by 0.3 for an early metal's d and 0.7 for a metal's p."}, "notes": ["Our DFT code projects the states on free atoms' orbitals, made orthogonal by Löwdin's method, and our own script averages over energy, so counts and shares are approximate.", "A shell's centre is the mean energy of the middle 80% of its filled states, over all its element's atoms, and its marks are the means around their 10% and 90% points. Its count includes its share of the bonds, so a formally empty shell has one too.", "Energies are from the valence-band top, and states are counted down to −12 eV, or −17 for Rb 4p, Ta 5d, Te 5s and Te 5p. A shell may have gaps between its marks, so its centre is a mean and needn't be a level. Weight in a distant band can pull a mark far out, and the centre too.", "The shares of the highest filled and the lowest empty state are means over any states that are degenerate with them. Those within 0.3 eV can differ, since a flatter band nearby can outweigh that state.", "The rest of the states lies in shells that aren't named, such as most elements' outer s, or in no orbital, as between the atoms. Most metals' empty p shells aren't projected on, so their neighbours' counts and shares take in part of that weight.", "These states are calculated without spin–orbit coupling, which would split Rb 4p, Ta 5d and Te 5p.", "The remaining notes are on the crystal's structure and ground state.", "r²SCAN+rVV10 puts Cu's and Ag's filled d levels too high, so such a compound's gap is typically 0.6 to 1.1 eV too narrow, and can close."], "values": {"filled_shells": {"Rb 4p": {"electrons_per_atom": 6.0, "centre_eV": -11.59, "lower_mark_eV": -11.8, "upper_mark_eV": -11.3}, "Cu 3d": {"electrons_per_atom": 9.8, "centre_eV": -2.54, "lower_mark_eV": -3.6, "upper_mark_eV": -1.3}, "Ta 5d": {"electrons_per_atom": 4.0, "centre_eV": -2.61, "lower_mark_eV": null, "upper_mark_eV": -1.1}, "Te 5s": {"electrons_per_atom": 1.8, "centre_eV": -11.13, "lower_mark_eV": -11.9, "upper_mark_eV": -7.7}, "Te 5p": {"electrons_per_atom": 4.6, "centre_eV": -2.65, "lower_mark_eV": -4.6, "upper_mark_eV": -0.7}}, "shares_within_0.3_eV_of_the_valence_band_top_percent": {"Te 5p": 72, "Cu 3d": 21, "Ta 5d": 4, "the rest": 3}, "shares_within_0.3_eV_of_the_conduction_band_bottom_percent": {"Ta 5d": 54, "Te 5p": 28, "Cu 3d": 5, "Te 5s": 1, "the rest": 12}, "shares_of_the_highest_filled_state_percent": {"Te 5p": 78, "Cu 3d": 19, "Ta 5d": 1, "the rest": 2}, "shares_of_the_lowest_empty_state_percent": {"Ta 5d": 47, "Te 5p": 23, "Te 5s": 4, "Cu 3d": 2, "the rest": 24}}, "structure": {"cell": {"a": 8.153, "b": 20.351, "c": 5.95}, "sites": [["Rb", "4b", 0.25, 0.186, 0], ["Cu", "4a", 0, 0, 0.2538], ["Cu", "4b", 0.25, 0.396, 0.2438], ["Ta", "4b", 0.25, 0.3957, 0.7435], ["Te", "4b", 0.25, 0.2907, 0.491], ["Te", "4b", 0.25, 0.5018, 0.4845], ["Te", "8c", 0.0123, 0.1052, 0.4985]], "relaxed_in": "r²SCAN+rVV10", "starting_structure": "a calculated one from the Materials Project"}, "ground_state": {"method": "r²SCAN+rVV10", "program": "our DFT code", "energy_above_hull_meV_per_atom": 0, "magnetic_order": "none"}, "notes_on_the_results": {"notes": ["Part of Ta 5d lies far down, among the s bands, which pull its lower mark down to −6.7 eV, so that isn't given as a value.", "The highest energy at which Rb 4p holds most of the states is −11.45 eV, with no empty range between that and the next filled states."]}, "run_times": {"this_property": ["Our DFT code, r²SCAN+rVV10 single point with density of states (16 atoms, 75 k-points, 700-point k-mesh for the density of states): 2.2 min on 16 vCPUs (AMD EPYC)."]}}